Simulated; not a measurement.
{"formula": "CoPt6Zn", "space_group": "P4/mmm", "property": "magnetic moments under pressure", "method": {"name": "r²SCAN, from cells of slightly less and more volume with the shape and atoms relaxed, at 0 K", "program": "dft", "known_error": "In our tests of r²SCAN on three strongly magnetic metals, the net moment's fall with pressure was within 12% of the measured one in two of them, but three times too small in YFe₂, and in 29 crystals whose d ln m/d ln V was 1 or more, another meta-GGA found no magnetic order in half, and typically differed by a factor of two in the rest."}, "notes": ["The values leave out spin–orbit coupling.", "The remaining notes are on the crystal's structure and ground state.", "r²SCAN can give a metal moments that are too large, or that the real one lacks, and can choose the wrong order."], "caution": "The crystal's structure or ground state is in some doubt; see the notes after the results.", "structure": {"cell": {"a": 3.878, "c": 7.775}, "sites": [["Co", "1a", 0, 0, 0], ["Pt", "1c", 0.5, 0.5, 0], ["Pt", "1d", 0.5, 0.5, 0.5], ["Pt", "4i", 0, 0.5, 0.2468], ["Zn", "1b", 0, 0, 0.5]], "relaxed_in": "r²SCAN", "starting_structure": "a calculated one from the Alexandria database"}, "values": {"log_moment_slope_with_log_volume": 0.4, "hydrostatic_bulk_modulus_GPa": 241}, "ground_state": {"method": "r²SCAN", "program": "dft", "energy_above_hull_meV_per_atom": 0, "magnetic_order": "ferromagnetic", "kind_of_order_is_decided_in_this_method": false}, "notes_on_the_results": {"notes": ["With 2% less and more volume (steps of 0.02 in ln V), and the shape and atoms relaxed, in the same magnetic order, the pressure changes by +5.07 and −4.56 GPa, which is a bulk modulus of 241 GPa. Each 1% of volume changes a by 0.33% and c by 0.34%.", "The integral of the spin density's size, which is 0.43 μB per atom, changes by −0.79% when squeezed and by +0.79% when stretched, so d ln m/d ln V is 0.40. The net moment changes by −0.017 and +0.017 μB per formula unit.", "The remaining notes are on the crystal's structure and ground state.", "The magnetic order is undecided, since the lowest states are too close to rank with confidence."]}, "run_times": {"this_property": ["r²SCAN relaxation in a fixed cell, 7 runs (8 atoms, 810 k-points, spin-polarised): from 16 s to 23 s (both of those: 1 step) on 16 vCPUs (AMD EPYC), summing to 2.3 min."]}}